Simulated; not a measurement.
{"formula": "AgCu3S2", "space_group": "Ibam", "property": "phonon spectrum", "method": {"name": "harmonic phonons by finite displacements in r²SCAN", "program": "Our DFT code for the forces and phonopy 4.13 for the dynamical matrices, with our own scripts for the force constants, their interpolation and the sums", "known_error": "In our tests of r²SCAN, 11 of 136 crystals with a measured structure had an imaginary mode, and in 7 crystals whose lowest mode was at 20i to 73i cm⁻¹, VASP's lay within 9 cm⁻¹ of it. Those tests had phonopy's usual interpolation, and not this one, which hasn't been tested against measurement. It's least sure for the softest sound waves, which it can make too stiff or too soft, above all in layers, chains or molecules."}, "notes": ["The force constants are from frozen waves at 5 distinct wavevectors, on a superlattice that is at least 13 Å across.", "The LO–TO splitting is from Born charges and ε∞ found by perturbation theory in our DFT code with r²SCAN.", "The zone's boundary is listed only where a wave doubles the cell.", "A negative frequency is an imaginary one.", "Wavevectors q are in the reciprocal axes of the conventional cell. After ≡ comes the shortest equivalent one.", "The remaining notes are on the crystal's structure and ground state.", "r²SCAN puts Cu's and Ag's filled d levels too high, so such a compound's gap is typically 0.6 to 1.1 eV too narrow, and can close."], "caution": "Some of these results are doubtful; see the notes after them.", "structure": {"cell": {"a": 7.308, "b": 9.159, "c": 6.811}, "sites": [["Ag", "4a", 0, 0, 0.25], ["Cu", "4d", 0.5, 0, 0], ["Cu", "8e", 0.25, 0.25, 0.25], ["S", "8j", 0.2428, 0.1091, 0]], "relaxed_in": "r²SCAN", "starting_structure": "a calculated one from the Alexandria database"}, "values": {"has_imaginary_modes": true, "most_imaginary_frequency_cm-1": -33, "most_imaginary_at": "q = (0, 0, 1) ≡ (0, 1, 0)", "highest_frequency_cm-1": 431, "optical_frequencies_at_gamma_cm-1": [-26, -20, -5, 25, 28, 31, 41, 57, 59, 63, 67, 67, 71, 84, 87, 91, 91, 104, 110, 141, 163, 255, 259, 339, 343, 343, 344, 347, 361, 416, 422, 424, 431], "frequencies_at_zone_boundary_cm-1": {"q = (0, 0, 1) ≡ (0, 1, 0)": [-33, -28, 15, 25, 26, 29, 34, 37, 46, 50, 52, 55, 57, 65, 66, 68, 75, 76, 79, 98, 117, 122, 125, 138, 256, 265, 314, 315, 349, 371, 386, 391, 408, 409, 411, 425], "q = (1/2, 1/2, 0)": [-30, -22, 3, 22, 31, 33, 36, 44, 45, 50, 52, 52, 58, 61, 64, 72, 82, 85, 87, 92, 112, 113, 125, 167, 238, 271, 304, 344, 352, 352, 356, 391, 410, 420, 424, 424], "q = (0, 1/2, 1/2)": [-17, -17, 15, 15, 34, 34, 35, 35, 44, 44, 52, 52, 59, 59, 66, 66, 76, 76, 87, 87, 108, 108, 142, 142, 282, 282, 296, 296, 352, 352, 399, 399, 405, 405, 420, 420], "q = (1/2, 0, 1/2)": [-8, -8, 12, 12, 23, 23, 33, 33, 50, 50, 59, 59, 62, 62, 66, 66, 73, 73, 78, 78, 115, 115, 149, 149, 269, 269, 301, 301, 352, 352, 399, 399, 406, 406, 420, 420]}, "dispersion_cm-1": {"(ζ, 0, 0)": {"ζ = 0": [-26, -20, -5, 0, 0, 0, 25, 28, 31, 41, 57, 59, 63, 67, 68, 71, 84, 87, 91, 91, 104, 110, 141, 169, 255, 259, 339, 343, 343, 344, 349, 361, 416, 422, 427, 431], "ζ = 1/2*": [-25, -9, 7, 9, 14, 31, 40, 41, 42, 49, 51, 58, 60, 60, 67, 68, 74, 82, 89, 98, 102, 112, 152, 152, 248, 256, 321, 323, 343, 366, 372, 375, 414, 417, 421, 428], "ζ = 1": [-33, -28, 15, 25, 26, 29, 34, 37, 46, 50, 52, 55, 57, 65, 66, 68, 75, 76, 79, 98, 117, 122, 125, 138, 256, 265, 314, 315, 349, 371, 386, 391, 408, 409, 411, 425]}, "(0, ζ, 0)": {"ζ = 0": [-26, -19, -5, 0, 0, 0, 25, 31, 32, 41, 59, 60, 63, 67, 67, 71, 84, 87, 91, 94, 104, 110, 144, 163, 255, 259, 339, 343, 344, 345, 347, 361, 416, 424, 425, 431], "ζ = 1/2*": [-14, -11, 14, 17, 25, 26, 29, 29, 37, 37, 47, 56, 66, 68, 69, 73, 80, 83, 88, 92, 105, 114, 134, 153, 256, 262, 323, 323, 353, 355, 370, 372, 418, 420, 421, 423], "ζ = 1": [-33, -28, 15, 25, 26, 29, 34, 37, 46, 50, 52, 55, 57, 65, 66, 68, 75, 76, 79, 98, 117, 122, 125, 138, 256, 265, 314, 315, 349, 371, 386, 391, 408, 409, 411, 425]}, "(0, 0, ζ)": {"ζ = 0": [-26, -20, -5, 0, 0, 0, 25, 28, 31, 41, 57, 59, 63, 67, 68, 75, 84, 87, 91, 91, 104, 115, 141, 163, 255, 259, 339, 343, 343, 344, 347, 361, 422, 423, 424, 431], "ζ = 1/2*": [-26, -17, 14, 24, 27, 30, 33, 35, 36, 50, 52, 55, 57, 64, 66, 67, 69, 78, 82, 93, 112, 118, 131, 146, 283, 284, 287, 300, 350, 358, 393, 394, 407, 413, 418, 421], "ζ = 1": [-33, -28, 15, 25, 26, 29, 34, 37, 46, 50, 52, 55, 57, 65, 66, 68, 75, 76, 79, 98, 117, 122, 125, 138, 256, 265, 314, 315, 349, 371, 386, 391, 408, 409, 411, 425]}}, "density_of_states": {"bin_width_cm-1": 25, "percent_of_modes": [7, 16, 18, 10, 5, 4, 2, 0, 0, 1, 4, 2, 3, 3, 5, 4, 11, 1], "percent_imaginary": 5.9}, "mean_frequency_cm-1": null, "zero_point_energy_meV_per_atom": null, "vibrational_entropy_J_per_K_mol_atoms": null, "isochoric_heat_capacity_J_per_K_mol_atoms": null}, "ground_state": {"method": "r²SCAN", "program": "our DFT code", "energy_above_hull_meV_per_atom": 92, "magnetic_order": "none"}, "notes_on_the_results": {"notes": ["For the interpolation, each force constant, apart from the dipoles' part, which is summed by Ewald's method, is shared among its pair's periodic images, with weights that fall as the seventh power of their distance, and the shares are then adjusted to meet Born and Huang's conditions of rotational invariance and zero stress. That leaves the modes at the superlattice's own wavevectors as they were calculated.", "There are imaginary modes at 5 of the 5 wavevectors that were calculated. The lowest calculated mode is 33i cm⁻¹ at the zone-boundary point q = (0, 0, 1) ≡ (0, 1, 0). It has 59% of its kinetic energy on Ag, 23% on S and 17% on Cu. Ag moves furthest. So the crystal would distort at 0 K, unless zero-point motion prevents it. Heat can make such a structure stable, which harmonic phonons can't show.", "The optical frequencies at Γ are without the shift of the longitudinal modes, which takes none above the highest.", "The sums over the modes don't count as values, since they need every mode to be real. With every imaginary mode, which is 5.9% of all, taken as a real one of the same size, the sums over the zone give a mean frequency of 161 cm⁻¹, a zero-point energy of 29.9 meV per atom, and at 298 K an entropy of 45.2 and a heat capacity of 23.0 J/(K·mol of atoms). The lowest gap in the spectrum runs from 169 to 238 cm⁻¹.", "The dispersion's lines are in the reciprocal axes of the conventional cell, and run from Γ up to the wave that doubles the primitive cell. A point with * is interpolated, which is least sure for the lowest branches, and can make a real mode imaginary, or an imaginary one real. At ζ = 0 the longitudinal modes have their shift for that direction."]}, "run_times": {"this_property": ["Our DFT code, r²SCAN single point (12 atoms, 6×6×6 k-mesh): 14 s on 4 vCPUs (AMD EPYC).", "Our DFT code, r²SCAN single point, 52 runs: from 16 s (12 atoms, 6×6×6 k-mesh) to 67 s (24 atoms, 108 k-points) on 16 vCPUs, summing to 31 min.", "Our DFT code, r²SCAN DFPT permittivity and Born charges with their ground state (12 atoms, 5×5×5 k-mesh, further k-points of its own for the field's response): 52 s on 16 vCPUs (AMD EPYC).", "phonopy, phonon spectrum and thermal properties from given force constants (12 atoms): 5 s on 4 vCPUs (AMD EPYC).", "phonopy, phonon spectrum and thermal properties from given force constants (12 atoms): 40 s on 1 vCPU (Intel Xeon).", "phonopy, phonon density of states from given force constants (12 atoms): 16 s on 1 vCPU (Intel Xeon).", "phonopy, phonon dispersion from given force constants (12 atoms): 1 s on 1 vCPU (Intel Xeon).", "Together these used 8.5 vCPU-hours."]}}